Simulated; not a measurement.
{"formula": "La6Pt5Cu", "space_group": "P-1", "property": "relaxed structure and formation energy", "method": {"name": "r²SCAN", "program": "our DFT code", "known_error": "On alloys and other crystals with few anions or none in our tests, it missed measured formation enthalpies by 0.05 eV per atom and volumes by 1.5% on average. Its competing phases and elements may have used any of our builds. Put on one zero, their energies agreed within 0.13 meV per atom in nine of ten, but about one magnetic run in fifty ended in another state."}, "notes": ["The values with spin–orbit coupling rest on a further run, with no atom moved. All the others leave it out. In our tests on six compounds, our DFT code and VASP differed by 0.01 eV per atom on average in the coupling's effect on the formation energy.", "The hull is built from a list of measured and predicted phases of these elements, in the same method. Most of those were relaxed by a learned potential and then loosely by DFT, which in a few left the potential's cell as it was.", "In our tests the cohesive energies of 22 transition metals missed by 0.4 eV per atom on average, and a compound carries its elements' errors in proportion.", "The states at the Fermi level are averaged over about 0.1 eV.", "A label such as La1 counts that element's sites, in the structure's order.", "The formation energy is relative to double hcp La, fcc Pt and fcc Cu.", "Our list of phases has no other structure of this formula, so none was compared."], "structure": {"cell": {"a": 5.595, "b": 7.886, "c": 7.939, "alpha": 101.29, "beta": 105.55, "gamma": 110.43}, "sites": [["La", "2i", 0.095, 0.775, 0.2815], ["La", "2i", 0.3015, 0.9449, 0.7661], ["La", "2i", 0.3829, 0.4172, 0.2319], ["Pt", "1a", 0, 0, 0], ["Pt", "2i", 0.2149, 0.636, 0.9361], ["Pt", "2i", 0.3005, 0.1904, 0.5042], ["Cu", "1g", 0, 0.5, 0.5]], "relaxed_in": "r²SCAN", "before_relaxation": {"source": "a calculated one from the Alexandria database", "space_group": "P-1", "cell": {"a": 5.542, "b": 7.963, "c": 7.969, "alpha": 102.04, "beta": 105.08, "gamma": 110.02}, "sites": [["La", "2i", 0.0802, 0.7726, 0.2774], ["La", "2i", 0.3074, 0.942, 0.762], ["La", "2i", 0.3763, 0.4178, 0.232], ["Pt", "1a", 0, 0, 0], ["Pt", "2i", 0.2237, 0.6418, 0.9409], ["Pt", "2i", 0.3114, 0.1902, 0.4986], ["Cu", "1g", 0, 0.5, 0.5]]}}, "values": {"formation_energy_eV_per_atom": -0.991, "energy_above_hull_meV_per_atom": 104, "cohesive_energy_eV_per_atom": 5.65, "band_gap_eV": 0.0, "states_at_fermi_level_per_eV_per_atom": 0.66, "unenhanced_sommerfeld_coefficient_mJ_per_K2_per_mol_of_atoms": 1.55, "density_g_per_cm3": 10.38, "volume_Å3_per_atom": 24.97, "magnetic_order": "none", "formation_energy_with_spin_orbit_eV_per_atom": -0.958, "band_gap_with_spin_orbit_eV": 0.0, "states_at_fermi_level_with_spin_orbit_per_eV_per_atom": 0.62, "dimensions_of_bonding": 3, "is_polar": false, "nearest_neighbours_Å": {"La–Pt": 2.89, "La–Cu": 3.03}, "neighbours": {"La1": "6 Pt at 2.96 to 3.24 Å, 1 Cu at 3.03 Å and 6 La at 3.50 to 3.87 Å", "La2": "7 Pt at 2.89 to 3.74 Å, 1 Cu at 3.27 Å and 6 La at 3.50 to 3.90 Å", "La3": "6 Pt at 2.96 to 3.30 Å, 2 Cu at 3.29 and 3.52 Å and 6 La at 3.71 to 3.90 Å", "Pt1": "8 La (6 at 2.89 to 3.16 and 2 at 3.68 Å) and 4 Pt (2 at 3.48 and 2 at 3.66 Å)", "Pt2": "7 La at 2.96 to 3.33 Å, 2 Pt at 3.16 and 3.48 Å and 1 Cu at 3.16 Å", "Pt3": "8 La (7 at 2.96 to 3.24 and 1 at 3.74 Å), 1 Cu at 3.41 Å and 2 Pt at 3.62 and 3.66 Å", "Cu": "8 La at 3.03 to 3.52 Å and 4 Pt (2 at 3.16 and 2 at 3.41 Å)"}, "lowest_mixture_of_other_formulas": [{"formula": "LaPt", "space_group": "Cmcm", "share_of_atoms": 0.583, "formation_energy_eV_per_atom": -1.273, "structure_is_from": "the Materials Project"}, {"formula": "La4Pt3", "space_group": "R-3c", "share_of_atoms": 0.292, "formation_energy_eV_per_atom": -1.126, "structure_is_from": "Alexandria"}, {"formula": "LaCu2", "space_group": "P6/mmm", "share_of_atoms": 0.125, "formation_energy_eV_per_atom": -0.195, "structure_is_from": "the Materials Project"}], "energy_above_that_mixture_meV_per_atom": 104}, "notes_on_the_results": {"notes": ["DFT reaches this structure both by itself and after a learned potential has taken the relaxation's first steps. No distortion of lower symmetry was looked for, except any that an order of spins or orbitals brings, so the crystal may be unstable against one.", "No lower state came from starting with parallel or opposed spins."]}, "run_times": {"relaxation_and_ground_state": ["The learned potential PET-MAD, first guess at the structure, which DFT may not use (12 atoms): 10 s on 4 vCPUs (AMD EPYC).", "Our DFT code, r²SCAN single point, 2 runs (12 atoms, 36 k-points, spin-polarised): 45 to 60 s each on 4 vCPUs (Intel Xeon).", "Our DFT code, r²SCAN single point, 11 runs (12 atoms): from 6 s (120 k-points, light settings) to 46 s (120 k-points, spin-polarised, light settings) on 16 vCPUs, summing to 5.6 min.", "Our DFT code, r²SCAN relaxation, 2 runs (12 atoms): 19 s (60 k-points, 4 steps) and 49 s (160 k-points, 6 steps) on 16 vCPUs (Intel Xeon).", "Our DFT code, r²SCAN single point with band energies (12 atoms, 175 k-points, bands at 466 k-points): 54 s on 16 vCPUs (Intel Xeon).", "Our DFT code, r²SCAN single point with density of states (12 atoms, 72 k-points, 576-point k-mesh for the density of states): 32 s on 16 vCPUs (Intel Xeon).", "Our DFT code, r²SCAN+SOC single point with density of states (12 atoms, 72 k-points, 576-point k-mesh for the density of states): 86 s on 16 vCPUs (AMD EPYC).", "Together these used 2.7 vCPU-hours."]}}